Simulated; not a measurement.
{"reaction": "[WO₂F₃(OH)]²⁻ + H⁺ + e⁻ ⇌ [WOF₃(OH)₂]²⁻", "what": "Reduction of W(VI) with 3 × fluoride, at a net charge of −2, to W(V), with a proton for each electron", "ligand": {"name": "fluoride", "as_a_neutral_molecule": "HF", "SMILES_without_its_movable_protons,_and_with_its_donors_numbered": "[F-:1]"}, "about": "An equilibrium in water at 25 °C and infinite dilution, of the sort that decides what wet etches, cleans and polishes dissolve and keep in solution. A complex here has one central atom, and is given in its lowest form found, with whatever number of bound waters that has. Ions and ligands are crossed to fill series, so many of these species would really precipitate, polymerise or react further, or form too slowly to be seen, and none of that is considered.", "series": ["Reduction of M(VI) with 3 × fluoride, at a net charge of −2, to M(V), with a proton for each electron", "Reduction of W(VI) with 3 × L, at a net charge of −2, to W(V), with a proton for each electron", "Reduction of W(VI) with n × fluoride, at a net charge of −2, to W(V), with a proton for each electron", "Reduction of W(VI) with 3 × fluoride, at a net charge of q, to W(V), with a proton for each electron"], "method": {"solvent": "There are two models of the water, both inside a continuum. The fuller one gives each solute 12 explicit outer waters, beyond any that are bound to its centre. The other has no outer waters. The continuum has no hydrogen bonds, and hydrates small or highly charged ions too weakly, so without outer waters a reaction that neutralises charge is often too favourable by many powers of ten.", "structures": "The learned potential OrbMol-v2, with a cheap continuum and corrections from DFT, searched the number of bound waters, the donors, the protons' places, the shape and the conformation. The lowest forms were then relaxed in B3LYP-D4 by PySCF, in C-PCM water with SMD's radii, with def2-SVP on H to F, def2-TZVP on heavier atoms (less the main groups' f functions), and diffuse functions on N, chalcogens and halogens. They were ranked by their free energy in ωB97M-V, the main method, less 8 kJ/mol for each bound water, which is our estimate of its gain from outer waters. The lowest was given outer waters, as were any close second and any likely form with one or two more bound waters, which may last only among outer ones. The lowest of those was then taken, by that method and the potential's vibrations, or by DFT's own where those were in doubt. It's used in every method. The model with no outer waters uses the form from which that cluster was begun, which needn't be its own lowest. Except under its clusters, a species is described below as it is with no outer waters.", "outer_waters": "The learned potential searched about 250 arrangements of the outer waters on that form, and B3LYP-D4 relaxed the whole of the likeliest cluster in which the solute keeps its protons and ligands. Its vibrations are from one-sided differences of DFT's forces, less the potential's estimate of their anharmonic error. A solute X has the chemical potential of X(H₂O)₁₂, less that of (H₂O)₁₂ at a twelfth of the liquid's concentration. One minimum so stands for the liquid's many arrangements. Bound waters may come off as it relaxes, which leaves more than 12 outer ones, and those further ones are subtracted at water's own chemical potential. The solute's conformation isn't searched again among the waters, so it may keep an inner hydrogen bond that they would really open. A free ligand, or an ion with only water's ligands, usually has the mean of two or three independent searches. Any CCSD(T) value with outer waters is ωB97M-V's, plus what CCSD(T) changes in the reaction without them, in which each proton is for this counted as H₃O⁺ less H₂O. There is none if a species has another form among the waters.", "free_energies": "All methods share the terms for nuclear motion: a rigid rotor with B3LYP-D4's unscaled harmonic vibrations, from differences of its forces, with Grimme's free-rotor entropy for modes under about 100 cm⁻¹. Small imaginary wavenumbers, which waters' nearly free turns often give, count as real. The terms include the spin's multiplicity and the symmetry number, which for a complex and its clusters is that of its donors on the nearest ideal polyhedron, halved if it's chiral and its ligand isn't. A linear complex has the whole molecule's, if that is larger. Other forms, conformers and orbital degeneracy aren't counted. Solutes are at 1 mol/L, and water is the pure liquid.", "stand_ins": "So it searched again, with a closed-shell element standing in for the centre, for the forms and outer waters of [WO₂F₃(OH)]²⁻, and for the forms and outer waters of [WOF₃(OH)₂]²⁻. DFT relaxed both results with the real element, and the second was taken if it was clearly lower or a new form.", "energies": "Final energies are single points by PySCF, in the def2-TZVPD basis with density fitting, in SMD's continuum of water at 25 °C, with SMD18's radii for Br and I and at least 2 Å for each metal. Elements past Kr have def2's scalar-relativistic core potentials, and there is no other relativity, no spin–orbit coupling and no counterpoise correction. The second continuum is C-PCM, with 1.2 times the van der Waals radii (1.32 Å for H, and at least 2.4 Å for metals) and no surface tensions. The values in a vacuum are on the same structures. There most ions with two or more negative charges don't bind their last electrons, which only the basis holds in. Open shells are unrestricted. Several fillings of the centre's open shell were tried where its levels lie close.", "water": "With outer waters, a water molecule's chemical potential is the step from (H₂O)₁₂ to (H₂O)₁₃, by the means of about 16 searches of each. Without them, it's that of one molecule in the continuum, at 55.34 mol/L.", "electrons": "The electron is at the standard hydrogen electrode, with H₂ gas at 1 bar calculated in the same method.", "properties": "Charges, spins and Wiberg's bond orders are of ωB97M-V's orbitals in SMD, in intrinsic atomic orbitals that are built on the free atoms' Hartree–Fock orbitals. The frontier levels are that calculation's too, where the lowest empty one is often a diffuse state, and the dipole is about the centre of mass.", "tests": "Of 464 species that were searched again with twice the starts, 13 came out over 14 kJ/mol lower with outer waters, which is 2.5 powers of ten in a constant, and 13 as much higher. The largest fall was 25 kJ/mol. Of 925 searches of outer waters on ions that had several, 1 ended over 25 kJ/mol above their middle one, or the lower of two. Such a stray is left out, but wouldn't be noticed in a complex with a ligand, which nearly always has only one. In 189 reactions with no outer waters, ωB97M-V/def2-QZVPPD was 2.9 kJ/mol from the main method on average (4.2% of their free energies' mean size). In 189 reactions with no outer waters, ωB97M-V by Psi4 was 0.9 kJ/mol from the main method on average (1.3% of their free energies' mean size).", "runs": "The runs below include those on rival forms, whose warnings needn't apply to the forms that are used."}, "results": [{"model": "with 12 outer waters", "equation": "[WO₂F₃(OH)]²⁻ + H⁺ + e⁻ ⇌ [WOF₃(OH)₂]²⁻", "known_error": "Against 76 potentials that were measured, or follow from measured constants, ωB97M-V's values with 12 outer waters were 0.20 V off on average (34% of their mean size), with a mean error of +0.12. The other methods' average misses were: PBE0-D3(BJ) 0.19, r²SCAN-D4 0.31, CCSD(T) 0.08 (on 12). Between like-charged cases that differ only in the ion or the ligand, the 104 changes were off by 35% of their measured mean size, and 96% of the 83 of 0.2 V or more had the right sign. Within one oxidation state, the 46 changes were off by 14% of their measured mean size, and 100% of the 35 of 0.2 V or more had the right sign. The check of ωB97M-V, whose marks were 0.3 V, 50% and 85%, was passed. For the 2 with this case's charges, the mean error was −0.12. Too few have this ion or this ligand to give an error for those.", "scatter": "Independent searches of one solute's outer waters scatter by about 6 kJ/mol, which here is a standard deviation of about 0.08 in the value.", "standard potential against the hydrogen electrode, in V": {"ωB97M-V": -0.6, "PBE0-D3(BJ)": -0.73, "r²SCAN-D4": -1.05}, "agreement": "The 3 methods agree in sign, and span 0.45, or 75% of ωB97M-V's value. They share the structures and the model of the water, whose errors aren't in that spread."}, {"model": "with no outer waters", "equation": "[WO₂F₃(OH)]²⁻ + H⁺ + e⁻ ⇌ [WOF₃(OH)₂]²⁻", "known_error": "Against 76 potentials that were measured, or follow from measured constants, ωB97M-V's values with no outer waters were 0.47 V off on average (83% of their mean size), with a mean error of +0.43. The other methods' average misses were: PBE0-D3(BJ) 0.36, r²SCAN-D4 0.27, LC-ωPBE-D3(BJ) 0.44, CCSD(T) 0.29 (on 12). Between like-charged cases that differ only in the ion or the ligand, the 104 changes were off by 29% of their measured mean size, and 99% of the 83 of 0.2 V or more had the right sign. Within one oxidation state, the 46 changes were off by 18% of their measured mean size, and 100% of the 35 of 0.2 V or more had the right sign. The check of ωB97M-V, whose marks were 0.3 V, 50% and 85%, was missed. For the 2 with this case's charges, the mean error was −0.19. Too few have this ion or this ligand to give an error for those.", "standard potential against the hydrogen electrode, in V": {"ωB97M-V": -0.47, "PBE0-D3(BJ)": -0.59, "r²SCAN-D4": -0.88, "LC-ωPBE-D3(BJ)": -0.4}, "agreement": "The 4 methods agree in sign, and span 0.48, or 102% of ωB97M-V's value. They share the structures and the model of the water, whose errors aren't in that spread.", "in_another_continuum": {"ωB97M-V in C-PCM": -0.5}}], "change_per_unit_of_pH_V": -0.059, "free_energy's_parts_kJ_per_mol, with H₂ as the reductant": {"ωB97M-V energy in a vacuum": 46.0, "ωB97M-V SMD solvation": -24.9, "B3LYP-D4 nuclear motion, with spin and symmetry": 24.2, "total with no outer waters": 45.4, "ωB97M-V change to the model with outer waters": 12.1, "total with 12 outer waters": 57.5}, "species": [{"species": "[WO₂F₃(OH)]²⁻", "spin": "singlet", "coordination_number": 6, "shape": "distorted octahedral", "opposite_each_other": ["F and O", "F and O", "F and OH"], "bonds_to_the_centre": [{"donor": "F", "B3LYP-D4_lengths_Å": [1.974, 2.056, 2.06], "ωB97M-V_bond_orders": [0.52, 0.4, 0.4]}, {"donor": "O", "B3LYP-D4_lengths_Å": [1.755, 1.761], "ωB97M-V_bond_orders": [1.58, 1.54]}, {"donor": "OH", "B3LYP-D4_lengths_Å": [1.965], "ωB97M-V_bond_orders": [0.71]}], "ωB97M-V_charges_e": {"W": 2.15, "F, on average": -0.68, "OH": -0.49, "O, on average": -0.82}, "most_positive_proton": {"on": "O", "ωB97M-V_charge_e": 0.395, "B3LYP-D4_bond_length_Å": 0.969}, "ωB97M-V_levels_eV": {"highest filled": -10.032, "lowest empty": 1.08}, "ωB97M-V_dipole_D": 2.39, "ωB97M-V_SMD_solvation_energy_kJ_per_mol": -878.4, "B3LYP-D4_zero_point_energy_kJ_per_mol": 63.9, "symmetry_number": 1, "searched": {"relaxations by the learned potential": 704, "constitutions ranked by DFT": 14, "forms that DFT began to relax": 15}, "B3LYP-D4_harmonic_wavenumbers_cm⁻¹": "142 169 182 231 243 256 288 291 324 367 398 421 499 571 750 835 923 3794", "B3LYP-D4_atoms_Å": "W 0.000 0.000 0.000; F 2.018 -0.215 0.355; F 0.328 -1.718 -0.916; F 0.795 0.818 -1.711; O 0.188 1.837 0.673; O -1.615 0.127 -0.691; O -0.345 -0.659 1.590; H 0.379 2.486 -0.022", "its_clusters_with_outer_waters": [{"hydrogen_bonds_given_to_the_outer_waters": 1, "hydrogen_bonds_taken_from_them": 7, "ωB97M-V_charge_on_them_e": -0.34, "B3LYP-D4_bonds_to_the_centre_Å": {"F": [1.992, 2.018, 2.066], "O": [1.767, 1.768], "OH": [1.916]}, "ωB97M-V_chemical_potential_less_that_with_no_outer_waters_kJ_per_mol": -2.8}], "the_first_cluster's_B3LYP-D4_atoms_Å": "W 0.000 0.000 0.000; F 1.987 -0.255 0.507; F 0.193 -1.949 -0.363; F 0.883 0.145 -1.809; O 0.299 1.886 0.153; O -1.603 0.028 -0.747; O -0.422 -0.240 1.700; H 0.491 2.459 -0.646; O 3.853 1.587 -0.094; H 3.155 0.927 0.118; H 3.769 2.279 0.604; O -1.594 3.522 -3.287; H -2.010 2.621 -3.210; H -2.219 4.124 -2.856; O -2.008 -3.421 0.571; H -1.223 -2.973 0.201; H -2.388 -2.752 1.182; O 6.316 0.426 0.172; H 6.393 0.169 1.103; H 5.417 0.839 0.101; O 0.919 0.560 3.936; H 0.305 0.530 4.685; H 0.414 0.178 3.178; O -4.047 0.430 0.338; H -4.010 1.273 0.817; H -3.144 0.323 -0.057; O -2.902 -1.349 2.286; H -2.017 -0.930 2.192; H -3.467 -0.804 1.702; O -2.627 1.026 -3.098; H -2.198 0.634 -2.303; H -3.581 1.047 -2.857; O 3.599 3.531 1.874; H 2.675 3.350 2.193; H 4.170 3.317 2.627; O 0.768 3.453 -1.937; H 0.965 4.355 -1.643; H -0.091 3.521 -2.431; O 1.027 2.991 2.557; H 0.728 2.635 1.686; H 1.010 2.202 3.146; O -5.255 0.958 -2.115; H -5.674 1.831 -2.076; H -4.931 0.790 -1.197"}, {"species": "[WOF₃(OH)₂]²⁻", "spin": "doublet", "spins_tried": ["doublet"], "ωB97M-V_⟨S²⟩": 0.754, "coordination_number": 6, "shape": "octahedral", "opposite_each_other": ["F and O", "F and OH", "F and OH"], "bonds_to_the_centre": [{"donor": "F", "B3LYP-D4_lengths_Å": [2.026, 2.027, 2.058], "ωB97M-V_bond_orders": [0.47, 0.47, 0.41]}, {"donor": "O", "B3LYP-D4_lengths_Å": [1.753], "ωB97M-V_bond_orders": [1.63]}, {"donor": "OH", "B3LYP-D4_lengths_Å": [1.998, 1.998], "ωB97M-V_bond_orders": [0.66, 0.66]}], "ωB97M-V_charges_e": {"W": 1.98, "F, on average": -0.69, "OH, on average": -0.55, "O": -0.82}, "ωB97M-V_spin_on_the_centre": 0.94, "most_positive_proton": {"on": "O", "ωB97M-V_charge_e": 0.38, "B3LYP-D4_bond_length_Å": 0.97}, "ωB97M-V_levels_eV": {"highest filled": -7.032, "lowest empty": 1.032}, "ωB97M-V_dipole_D": 5.94, "ωB97M-V_SMD_solvation_energy_kJ_per_mol": -903.3, "B3LYP-D4_zero_point_energy_kJ_per_mol": 90.0, "symmetry_number": 1, "searched": {"relaxations by the learned potential": 352, "constitutions ranked by DFT": 11, "forms that DFT began to relax": 19}, "B3LYP-D4_harmonic_wavenumbers_cm⁻¹": "143 149 175 201 226 240 256 262 282 304 313 394 448 459 526 561 746 889 944 3762 3770", "B3LYP-D4_atoms_Å": "W 0.000 0.000 0.000; F 0.051 1.988 -0.389; F 0.663 -0.391 -1.875; F -1.777 0.185 -1.021; O -1.042 0.440 1.648; O -0.434 -1.944 0.156; O 1.615 -0.011 0.681; H -1.361 -0.316 2.164; H -0.895 -2.213 0.966", "its_clusters_with_outer_waters": [{"hydrogen_bonds_given_to_the_outer_waters": 1, "hydrogen_bonds_taken_from_them": 3, "ωB97M-V_charge_on_them_e": -0.15, "B3LYP-D4_bonds_to_the_centre_Å": {"F": [2.014, 2.027, 2.088], "O": [1.754], "OH": [1.972, 2.006]}, "ωB97M-V_chemical_potential_less_that_with_no_outer_waters_kJ_per_mol": 9.4}], "the_first_cluster's_B3LYP-D4_atoms_Å": "W 0.000 0.000 0.000; F -0.821 1.841 0.215; F -0.178 0.132 -2.002; F -2.029 -0.459 -0.183; O -0.276 -0.308 1.963; O 0.330 -1.928 -0.248; O 1.640 0.621 0.035; H -0.742 0.421 2.403; H 0.298 -2.500 0.551; O 0.692 -4.267 6.153; H 0.157 -5.098 6.126; H 1.211 -4.314 6.970; O 1.784 -0.923 3.640; H 1.886 -1.897 3.698; H 1.016 -0.766 3.034; O -2.532 -5.778 3.786; H -1.964 -6.077 4.528; H -2.035 -6.018 2.971; O 2.060 -3.704 3.863; H 2.920 -4.148 3.824; H 1.639 -3.983 4.713; O -0.874 -6.510 5.958; H -0.373 -7.328 5.802; H -1.391 -6.687 6.761; O -0.968 -2.093 5.783; H -0.374 -2.848 6.005; H -1.605 -2.052 6.511; O -2.043 -3.085 3.451; H -2.280 -4.022 3.661; H -1.719 -2.687 4.294; O -3.359 -2.349 1.126; H -2.841 -1.647 0.664; H -2.893 -2.505 1.977; O 0.125 -3.712 1.902; H -0.635 -3.399 2.455; H 0.878 -3.762 2.535; O -1.129 -6.044 1.400; H -0.537 -5.258 1.541; H -0.557 -6.766 1.100; O -3.089 -4.773 -0.212; H -2.410 -5.262 0.298; H -3.170 -3.906 0.251; O 3.676 0.021 1.839; H 3.044 0.269 1.130; H 3.082 -0.337 2.539"}], "run_times": ["a search by a learned potential (OrbMol-v2, with a cheap continuum), with single points by B3LYP-D4 in C-PCM water in PySCF, 2 runs (3 to 11 atoms): 18 to 93 s each on 8 vCPUs (AMD EPYC).", "relaxation of the likeliest forms by B3LYP-D4 in C-PCM water, in PySCF, 3 runs (3 to 8 atoms): 17 to 322 s each on 4 vCPUs (AMD EPYC, Intel Xeon).", "a search by a learned potential (OrbMol-v2, with a cheap continuum), with single points and forces by B3LYP-D4 in C-PCM water in PySCF, 2 runs (11 to 12 atoms): 96 to 238 s each on 8 vCPUs (AMD EPYC, Intel Xeon).", "a search by a learned potential (OrbMol-v2, with a cheap continuum and a closed-shell stand-in for the centre), with single points by B3LYP-D4 in C-PCM water in PySCF (11 atoms): 79 s on 8 vCPUs (Intel Xeon).", "a search by a learned potential (OrbMol-v2, with a cheap continuum and a closed-shell stand-in for the centre), with single points and forces by B3LYP-D4 in C-PCM water in PySCF, 2 runs (11 to 12 atoms): 156 s each on 8 vCPUs (AMD EPYC).", "relaxation of the likeliest forms by B3LYP-D4 in C-PCM water, in PySCF, 3 runs (9 to 11 atoms): 73 to 472 s each on 8 vCPUs (AMD EPYC).", "vibrations by B3LYP-D4 in C-PCM water, in PySCF, 4 runs (2 to 9 atoms): 5 to 300 s each on 4 vCPUs (AMD EPYC).", "def2-TZVPD single points in PySCF, in four functionals in SMD water, and in ωB97M-V also in C-PCM and a vacuum, 5 runs (2 to 9 atoms): 5 to 325 s each on 4 vCPUs (AMD EPYC).", "a search for forms with more bound waters by a learned potential (OrbMol-v2, with a cheap continuum), with single points by B3LYP-D4 in C-PCM water in PySCF (11 atoms): 25 s on 8 vCPUs (Intel Xeon).", "a search of outer waters by a learned potential (OrbMol-v2, with a cheap continuum), 2 runs (44 to 45 atoms): 774 to 823 s each on 32 vCPUs (AMD EPYC).", "relaxation with outer waters by B3LYP-D4 in C-PCM water, in PySCF, 4 runs (44 to 45 atoms): 407 to 3,698 s each on 16 vCPUs (AMD EPYC, Intel Xeon).", "a search of outer waters by a learned potential (OrbMol-v2, with a cheap continuum), with a closed-shell stand-in for the centre, 2 runs (44 to 45 atoms): 564 to 598 s each on 32 vCPUs (Intel Xeon).", "vibrations with outer waters by B3LYP-D4 in C-PCM water, in PySCF, 3 runs (44 to 45 atoms): 1,273 to 2,341 s each on 32 vCPUs (AMD EPYC, Intel Xeon).", "def2-TZVPD single points in PySCF, in three functionals in SMD water, 2 runs (44 to 45 atoms): 607 to 1,085 s each on 16 vCPUs (AMD EPYC).", "relaxation by B3LYP-D4 in C-PCM water, in PySCF (2 atoms): 17 s on 4 vCPUs (AMD EPYC)."]}